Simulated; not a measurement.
{"material": "amorphous In₂O₃", "defect": "Se in place of In", "method": "These results are calculated by density functional theory, in the hybrid HSE06 unless a key names another functional. The film is modelled by 6 periodic cells, with no surface, which were chosen from 8 for a low energy and a wide gap. First the learned potential PET-MAD-S 1.6 quenched them from the melt at about 60 K/ps, with springs to keep hot anions from pairing. r²SCAN then aged each by keeping whichever of over 100 local disturbances lowered it, and r²SCAN+rVV10 relaxed it to zero stress. Plain r²SCAN then relaxed its atoms once more. Each site is a random In atom of a cell. The film only relaxes about the defect, and isn't melted or annealed with it, so an impurity that was there during growth may be bonded otherwise. Our plane-wave PAW DFT code relaxed each charge at fixed volume and spin, first in r²SCAN (500 eV) from distorted starts and from the neighbouring charges' structures, and then in HSE06 (450 eV) from the best of those, at the k-point (¼, ¼, ¼), with Γ too for the band edges. Spin–orbit coupling and zero-point motion are left out. Charged cells have Kumagai and Oba's correction, and vertical levels that of Gake et al., both in our own code, with the film's dielectric constants from perturbation theory in r²SCAN, at Γ in one to three of its cells.", "known_error": "In our tests, mostly on vacancies, H and main-group guests in oxides and nitrides, a site's thermodynamic level in HSE06 moved by 0.05 eV in VASP at the same structures (root mean square), by 0.2 in a cell four times as large, and by 0.2 with 60% more starts, which moved a mean of six sites by 0.1. Most hardly moved, and a few by 1 eV or more. Those starts moved HSE06's vertical levels by 0.4 eV, and formation energies in both HSE06 and r²SCAN by 0.2, apart from two sites in Si₃N₄. Where we compared them, HSE06's gaps of such cells lay from about 1.5 eV under measured ones (SiO₂ and AlN) to about 1 over (Nb₂O₅), so whether a level near an edge is in a real film's gap isn't settled.", "check_against_measurements": "In HSE06, eleven vertical levels in amorphous oxides were 0.9 eV from measured absorption, photoemission and detrapping energies (root mean square), which misses our bar of 0.6, though an absorption also has the attraction that these leave out. The error in a change was 1.2 eV, against 2.1 for predicting none. HSE06's thermodynamic levels in two silicate glasses failed against redox potentials in melts: under 80% of pairs were in order, and changes were worse than predicting none. A melt compensates each charge and these cells don't, and the errors follow the defect's charge, by about 1 eV for each unit.", "definitions": "A level is the Fermi level at which two relaxed charges are equal in energy, whatever barrier lies between them. A vertical level keeps the atoms of its first charge, and has no attraction between electron and hole. Each method's edges are its own highest filled and lowest empty levels of the same cell with nothing added. They can be tail states, and they and the film's own traps can lie on the miscoordinated atoms that a fast quench leaves. U is the level at which a charge gains an electron less that at which it loses one. It is given only at sites where every carrier is on or beside the defect, and the spin on the Se changes in both steps with no bond between anions made or broken, so its mean needn't be the difference of the mean levels. A carrier counts as spread if under about half of it lies in a sphere of 15 atoms' volume. So small a cell can't hold a shallow, hydrogen-like state. A state with no unpaired electron is spin-restricted. Each method has its own state of each charge, which is the lowest that it found, except that one with a spread carrier has to be 0.7 eV lower to count, and one with a carrier trapped elsewhere 0.5 eV. Charges that weren't tried can be lower, as the film itself can trap further carriers. A bond is any contact within 0.45 Å of the covalent radii's sum that no third atom bridges at over 80°. Formation energies have the Fermi level at the method's own valence edge, and exchange atoms with trigonal Se and tetragonal In. They leave out what the glass itself gained, where undoing the defect shows a gain. If the Se held all the change, its formal valence would be the charge plus 3. An atom's spin or share is that in its Voronoi cell.", "charges_tried": ["+3", "+2", "+1", "0"], "site": "5 of 6", "place_angstrom": [2.67, 9.39, 4.57], "bonds_of_the_In_that_was_there_in_r2scan": "O at 2.10, O at 2.12, O at 2.13, O at 2.17, O at 2.31 Å", "the_host_cells_atoms_by_number_of_bonds_in_r2scan": {"In": {"4": 1, "5": 16, "6": 25}, "O": {"3": 18, "4": 45}}, "structure_before_relaxing_made_from_the_r2scan_host": {"lattice_angstrom": [[11.082, 0.088, -0.515], [0.084, 11.219, 0.023], [-0.516, 0.017, 11.372]], "positions_angstrom": {"In1": [3.21, 7.1, 1.6], "In2": [7.76, 7.06, 2.15], "In3": [7.23, 2.77, 7.62], "In4": [1.59, 1.68, 11.07], "In5": [4.67, 5.06, 7.81], "In6": [4.17, 2.0, 8.85], "In7": [0.44, 5.51, 0.31], "In8": [4.69, 6.57, 4.82], "In9": [-0.03, 9.4, 11.03], "In10": [6.62, 4.74, 10.38], "In11": [10.27, 2.87, 4.94], "In12": [2.03, 4.19, 6.14], "In13": [7.79, 0.8, 4.27], "In14": [5.88, 9.59, 2.87], "In15": [7.46, 8.31, 5.59], "In16": [10.37, 0.81, 7.76], "In17": [8.93, 3.39, 1.87], "In18": [9.41, 5.43, 7.63], "In19": [0.04, 0.72, 2.55], "In20": [10.26, 8.63, 7.57], "In21": [7.61, 4.67, 4.9], "In22": [3.17, 10.27, 1.17], "In23": [5.38, -0.2, 6.3], "In24": [1.41, 6.4, 8.99], "In25": [2.42, 9.97, 8.76], "In26": [5.77, 4.24, 2.2], "In27": [1.27, 4.18, 2.99], "In28": [5.88, 1.47, 0.74], "In29": [9.35, 2.78, 10.25], "In30": [10.54, 6.9, 4.77], "In31": [8.58, 10.85, 1.21], "In32": [5.67, 8.15, 8.27], "In33": [0.11, 8.11, 2.44], "In34": [7.49, 10.87, 8.99], "In35": [10.71, 10.42, 4.84], "In36": [3.27, 1.39, 3.31], "In37": [5.89, 9.52, -0.27], "In38": [2.15, 0.8, 6.39], "In39": [2.9, 4.56, 11.06], "In40": [8.24, 7.45, 10.25], "In41": [4.92, 3.01, 5.35], "O42": [6.7, 10.21, 4.72], "O43": [1.82, 8.74, 1.4], "O44": [0.97, 8.45, 9.26], "O45": [10.6, 10.17, 0.95], "O46": [9.93, 4.34, 0.31], "O47": [9.5, 8.92, 5.66], "O48": [8.37, 2.82, 3.85], "O49": [9.68, 10.19, 8.94], "O50": [6.86, 9.66, 7.29], "O51": [3.96, 1.11, 5.29], "O52": [8.23, 4.2, 9.09], "O53": [4.55, 5.49, 1.16], "O54": [7.71, 6.32, 0.2], "O55": [0.66, 10.52, 7.33], "O56": [10.6, 7.63, -0.2], "O57": [1.55, 10.74, 10.7], "O58": [6.84, 0.37, 2.34], "O59": [4.86, 2.38, 2.39], "O60": [2.57, 0.8, 8.45], "O61": [7.72, 5.04, 2.74], "O62": [6.73, 0.17, 10.93], "O63": [2.75, 3.33, 4.2], "O64": [5.63, 3.45, 9.09], "O65": [1.21, 6.13, 2.27], "O66": [6.93, 8.95, 9.85], "O67": [3.42, 7.65, 3.67], "O68": [1.97, 0.9, 1.71], "O69": [6.42, 7.64, 3.71], "O70": [8.74, 7.32, 8.28], "O71": [9.57, 11.17, 3.2], "O72": [7.42, 9.04, 1.39], "O73": [0.33, 4.84, 4.98], "O74": [9.01, 3.77, 6.41], "O75": [10.92, 2.77, 2.84], "O76": [11.05, 2.01, 9.34], "O77": [1.33, 0.1, 4.44], "O78": [5.76, 7.34, 6.39], "O79": [4.69, 11.21, 0.14], "O80": [4.67, 8.66, 1.22], "O81": [0.08, 6.66, 7.31], "O82": [2.88, 4.98, 8.99], "O83": [5.43, 4.7, 4.19], "O84": [6.99, 3.3, 0.66], "O85": [9.53, 1.6, 0.71], "O86": [5.79, 12.0, 8.19], "O87": [5.74, 6.25, 9.14], "O88": [3.49, 2.55, 10.79], "O89": [9.59, 0.9, 5.74], "O90": [1.75, 3.68, 0.8], "O91": [9.65, 7.33, 2.91], "O92": [4.15, 9.03, 9.37], "O93": [0.89, 2.47, 6.62], "O94": [6.27, 4.3, 6.54], "O95": [0.7, 8.58, 4.52], "O96": [3.92, 10.51, 3.19], "O97": [3.43, 9.99, 6.46], "O98": [1.84, 6.4, 11.13], "O99": [6.57, 1.68, 5.75], "O100": [8.49, 1.46, 8.64], "O101": [3.35, 5.79, 6.27], "O102": [3.7, 3.16, 7.07], "O103": [-0.19, 5.17, 9.62], "O104": [8.58, 6.38, 5.56], "Se105": [2.67, 9.39, 4.57]}}, "gap_in_hse06_ev": 2.21, "gap_in_r2scan_ev": 1.24, "levels": [{"charges": "+3/+2", "above_valence_edge_in_hse06_ev": 1.74, "below_conduction_edge_in_hse06_ev": 0.47, "above_valence_edge_in_r2scan_ev": 0.79}, {"charges": "+2/+1", "above_valence_edge_in_hse06_ev": 0.35, "below_conduction_edge_in_hse06_ev": 1.86, "above_valence_edge_in_r2scan_ev": -0.13}, {"charges": "+1/0", "above_valence_edge_in_hse06_ev": 3.04, "below_conduction_edge_in_hse06_ev": -0.83, "above_valence_edge_in_r2scan_ev": 2.11, "notes_on_hse06": ["Here it lies above the conduction edge, so charge 0 is at best metastable."]}, {"charges": "+3/+1", "above_valence_edge_in_hse06_ev": 1.04, "below_conduction_edge_in_hse06_ev": 1.17, "above_valence_edge_in_r2scan_ev": 0.33}], "vertical_levels": [{"from_charge": "+2", "to_charge": "+3", "above_valence_edge_in_hse06_ev": -0.63, "below_conduction_edge_in_hse06_ev": 2.84, "notes_on_hse06": ["Here it lies within the valence band."]}, {"from_charge": "+2", "to_charge": "+1", "above_valence_edge_in_hse06_ev": 1.8, "below_conduction_edge_in_hse06_ev": 0.41}, {"from_charge": "0", "to_charge": "+1", "above_valence_edge_in_hse06_ev": 0.05, "below_conduction_edge_in_hse06_ev": 2.16}], "u_by_charge_in_hse06_ev": {"+2": -1.39, "+1": 2.69}, "states_in_hse06": [{"charge": "+3", "unpaired_electrons": 0, "lowest_of_the_charges_tried_at_fermi_levels": "below 1.04 eV", "formation_energy_in_r2scan_ev": 0.63, "correction_included_in_hse06_ev": 0.94, "bonds_of_the_added_Se": "O at 1.60, O at 1.65, O at 1.66, O at 1.67 Å", "other_minima": [{"uncorrected_energy_over_this_in_hse06_ev": 0.14, "unpaired_electrons": 0}], "unpaired_electrons_tried_in_either_method": [0], "starts": {"HSE06": 2, "r²SCAN": 14}, "largest_force_ev_per_angstrom": 0.02, "relaxed_positions_of_atoms_that_moved_over_0.15_angstrom": {"In1": [3.23, 6.88, 1.29], "In3": [7.34, 2.71, 7.46], "In4": [1.5, 1.62, 11.21], "In7": [0.53, 5.25, 0.28], "In8": [4.85, 6.55, 4.87], "In10": [6.47, 4.79, 10.45], "In12": [1.92, 4.24, 6.61], "In14": [5.94, 9.73, 2.83], "In18": [9.16, 5.43, 7.7], "In22": [3.1, 10.07, 1.16], "In23": [5.47, 0.05, 6.35], "In24": [1.15, 6.4, 9.0], "In27": [1.3, 4.33, 3.35], "In30": [10.3, 6.79, 4.84], "In33": [0.06, 8.0, 2.21], "In35": [10.78, 10.57, 4.91], "In37": [5.92, 9.37, -0.15], "In38": [2.19, 1.01, 6.32], "In39": [3.05, 4.32, 10.76], "In41": [4.73, 3.09, 5.38], "O43": [1.81, 8.52, 1.21], "O50": [6.79, 9.85, 7.34], "O51": [4.0, 0.95, 5.12], "O52": [7.94, 4.09, 9.1], "O53": [4.58, 5.31, 0.96], "O55": [0.83, 10.72, 7.36], "O56": [10.65, 7.52, -0.33], "O58": [7.03, 0.5, 2.37], "O60": [3.46, 0.15, 7.78], "O62": [6.58, 0.13, 10.95], "O64": [4.79, 3.86, 9.57], "O65": [1.3, 6.0, 2.18], "O67": [3.21, 7.4, 3.79], "O68": [1.97, 0.7, 1.78], "O70": [8.57, 7.34, 8.25], "O73": [0.36, 4.87, 5.2], "O77": [1.16, 0.45, 4.53], "O78": [5.72, 7.51, 6.42], "O79": [4.95, 10.86, 1.22], "O80": [4.62, 8.41, 1.24], "O81": [-0.13, 6.68, 7.31], "O82": [2.51, 4.95, 8.54], "O86": [6.09, 12.39, 8.21], "O88": [3.51, 1.92, 10.76], "O90": [1.93, 3.57, 0.54], "O93": [0.75, 2.47, 6.85], "O94": [6.12, 4.23, 6.67], "O95": [1.02, 8.78, 4.22], "O96": [3.43, 9.97, 3.44], "O97": [3.08, 9.06, 5.94], "O98": [1.89, 6.14, 10.92], "O99": [6.54, 1.8, 5.62], "O101": [3.54, 5.49, 6.1], "O102": [3.5, 2.81, 7.07], "O103": [-0.41, 5.14, 9.61], "O104": [8.35, 6.42, 5.51], "Se105": [2.67, 8.86, 4.4]}}, {"charge": "+2", "unpaired_electrons": 1, "carriers": "on or beside the defect", "formation_energy_in_r2scan_ev": 1.42, "correction_included_in_hse06_ev": 0.41, "bonds_of_the_added_Se": "O at 1.62, O at 1.73, O at 1.77, O at 2.16 Å", "atoms_with_most_spin": [{"atom": "O96", "spin": 0.34, "from_the_added_atom_angstrom": 2.2, "bonds": "Se at 2.16, In at 2.17, In at 2.19, In at 2.21 Å"}, {"atom": "Se105", "spin": 0.23}, {"atom": "O95", "spin": 0.2, "from_the_added_atom_angstrom": 1.8, "bonds": "Se at 1.77, In at 2.30, In at 2.47 Å"}], "other_minima": [{"uncorrected_energy_over_this_in_hse06_ev": -0.27, "unpaired_electrons": 1, "carriers": "some trapped elsewhere in the film"}], "unpaired_electrons_tried_in_either_method": [1], "starts": {"HSE06": 2, "r²SCAN": 22}, "largest_force_ev_per_angstrom": 0.022, "relaxed_positions_of_atoms_that_moved_over_0.15_angstrom": {"In1": [3.23, 6.98, 1.36], "In3": [7.33, 2.69, 7.44], "In4": [1.32, 1.76, 11.31], "In7": [0.46, 5.34, 0.32], "In12": [1.89, 4.3, 6.58], "In16": [10.53, 1.21, 7.62], "In18": [9.2, 5.43, 7.69], "In20": [10.11, 8.63, 7.61], "In23": [5.49, 0.05, 6.35], "In24": [1.18, 6.46, 9.02], "In27": [1.41, 4.18, 3.09], "In28": [6.02, 1.39, 0.73], "In29": [9.17, 2.69, 10.25], "In30": [10.4, 6.78, 4.82], "In33": [0.15, 8.01, 2.32], "In35": [10.74, 10.53, 4.95], "In37": [5.86, 9.35, -0.25], "In38": [2.19, 0.99, 6.3], "In39": [3.05, 4.4, 10.77], "In41": [4.7, 3.14, 5.38], "O43": [1.87, 8.64, 1.26], "O49": [9.53, 9.97, 9.1], "O50": [6.75, 9.84, 7.35], "O52": [7.96, 4.05, 9.06], "O53": [4.55, 5.37, 1.01], "O55": [0.75, 10.77, 7.42], "O59": [4.83, 2.35, 2.18], "O60": [3.38, 0.22, 7.85], "O62": [6.89, 0.24, 10.94], "O63": [2.79, 3.15, 4.22], "O64": [4.85, 3.89, 9.56], "O68": [1.96, 0.77, 1.79], "O70": [8.56, 7.32, 8.24], "O73": [0.4, 4.82, 5.12], "O76": [10.99, 2.18, 9.4], "O77": [1.21, 0.23, 4.53], "O79": [4.82, 11.1, 0.19], "O81": [-0.09, 6.68, 7.31], "O82": [2.52, 5.04, 8.51], "O86": [6.05, 12.41, 8.23], "O88": [3.1, 2.33, 10.55], "O93": [0.74, 2.47, 6.82], "O94": [6.14, 4.23, 6.63], "O95": [0.93, 8.61, 4.4], "O97": [3.18, 9.29, 5.79], "O98": [1.89, 6.15, 10.98], "O99": [6.54, 1.8, 5.6], "O100": [8.63, 1.41, 8.52], "O101": [3.55, 5.49, 6.03], "O102": [3.47, 2.91, 7.07], "O103": [-0.4, 5.24, 9.64], "O104": [8.42, 6.39, 5.5], "Se105": [2.61, 9.14, 4.27]}}, {"charge": "+1", "unpaired_electrons": 0, "carriers": "on or beside the defect", "lowest_of_the_charges_tried_at_fermi_levels": "above 1.04 eV", "formation_energy_in_r2scan_ev": 1.29, "correction_included_in_hse06_ev": 0.09, "bonds_of_the_added_Se": "O at 1.63, O at 1.77, O at 1.78 Å", "unpaired_electrons_tried_in_either_method": [0, 2], "starts": {"HSE06": 2, "r²SCAN": 21}, "largest_force_ev_per_angstrom": 0.008, "relaxed_positions_of_atoms_that_moved_over_0.15_angstrom": {"In1": [3.15, 6.93, 1.46], "In3": [7.32, 2.68, 7.44], "In4": [1.2, 1.74, 11.39], "In7": [0.38, 5.26, 0.35], "In12": [1.87, 4.38, 6.69], "In13": [7.9, 0.9, 4.21], "In14": [6.05, 9.71, 2.85], "In16": [10.52, 1.24, 7.65], "In18": [9.2, 5.43, 7.75], "In19": [0.12, 0.72, 2.85], "In20": [10.14, 8.7, 7.69], "In23": [5.61, 0.07, 6.25], "In24": [1.17, 6.46, 9.12], "In25": [2.24, 9.97, 8.9], "In27": [1.46, 4.15, 3.13], "In28": [6.09, 1.38, 0.65], "In29": [8.88, 2.42, 10.36], "In31": [8.73, 10.86, 1.22], "In33": [0.13, 7.96, 2.4], "In35": [10.68, 10.51, 5.06], "In36": [3.57, 1.34, 3.19], "In37": [5.7, 9.1, -0.29], "In38": [2.25, 1.16, 6.24], "In39": [3.04, 4.36, 10.88], "In40": [8.32, 7.77, 10.25], "In41": [4.69, 3.22, 5.42], "O42": [6.87, 10.29, 4.72], "O44": [0.84, 8.46, 9.41], "O45": [10.67, 10.06, 1.11], "O46": [9.77, 4.21, 0.17], "O49": [9.35, 9.72, 9.41], "O50": [6.72, 9.81, 7.31], "O51": [4.08, 0.98, 5.23], "O52": [7.92, 3.95, 9.09], "O54": [7.7, 6.52, 0.11], "O55": [0.37, 10.5, 7.66], "O56": [10.64, 7.47, -0.13], "O58": [7.01, 0.45, 2.3], "O59": [4.86, 2.41, 2.01], "O60": [3.06, 0.3, 7.93], "O62": [7.25, 0.68, 10.84], "O63": [2.84, 3.07, 4.21], "O64": [4.85, 3.86, 9.65], "O66": [6.74, 9.06, 9.84], "O67": [3.24, 7.47, 3.7], "O68": [1.98, 0.77, 1.88], "O70": [8.57, 7.31, 8.27], "O71": [9.62, 11.08, 3.31], "O73": [0.44, 4.84, 5.21], "O75": [10.99, 2.88, 2.95], "O76": [10.78, 2.0, 9.56], "O77": [1.16, 0.21, 4.73], "O79": [4.97, 11.04, 0.04], "O80": [4.6, 8.46, 1.26], "O81": [-0.05, 6.72, 7.39], "O82": [2.55, 5.07, 8.56], "O85": [9.73, 1.55, 0.96], "O86": [5.94, 12.37, 8.19], "O88": [2.93, 2.33, 10.5], "O89": [9.59, 1.08, 5.7], "O90": [1.75, 3.63, 0.99], "O92": [3.94, 8.84, 9.31], "O93": [0.73, 2.49, 6.94], "O94": [6.14, 4.24, 6.67], "O95": [0.85, 8.4, 4.55], "O96": [4.23, 10.6, 2.94], "O97": [3.12, 8.86, 5.93], "O98": [1.85, 6.09, 11.06], "O99": [6.57, 1.85, 5.56], "O100": [8.57, 1.3, 8.39], "O101": [3.62, 5.38, 6.04], "O102": [3.44, 2.9, 7.09], "O103": [-0.37, 5.17, 9.65], "Se105": [2.52, 8.94, 4.41]}}, {"charge": "0", "unpaired_electrons": 1, "carriers": "on or beside the defect", "formation_energy_in_r2scan_ev": 3.4, "bonds_of_the_added_Se": "O at 1.65, O at 1.73 Å", "atoms_with_most_spin": [{"atom": "Se105", "spin": 0.55}, {"atom": "O97", "spin": 0.23, "from_the_added_atom_angstrom": 1.7, "bonds": "Se at 1.65, In at 2.40 Å"}], "unpaired_electrons_tried_in_either_method": [1], "starts": {"HSE06": 1, "r²SCAN": 24}, "largest_force_ev_per_angstrom": 0.04, "relaxed_positions_of_atoms_that_moved_over_0.15_angstrom": {"In1": [3.39, 6.89, 1.31], "In3": [7.3, 2.7, 7.44], "In4": [1.19, 1.75, 11.41], "In6": [4.06, 1.84, 8.84], "In7": [0.36, 5.23, 0.38], "In8": [4.67, 6.48, 4.59], "In9": [-0.03, 9.37, 11.19], "In10": [6.45, 4.9, 10.45], "In11": [10.35, 3.05, 4.95], "In12": [1.86, 4.38, 6.72], "In13": [7.92, 0.92, 4.19], "In14": [6.02, 9.73, 2.81], "In16": [10.51, 1.26, 7.66], "In17": [9.13, 3.51, 1.9], "In18": [9.18, 5.39, 7.84], "In19": [0.15, 0.8, 2.9], "In20": [10.09, 8.69, 7.69], "In23": [5.65, 0.06, 6.23], "In24": [1.14, 6.46, 9.13], "In25": [2.2, 9.92, 8.83], "In26": [5.86, 4.26, 2.06], "In27": [1.67, 4.36, 3.19], "In28": [6.13, 1.41, 0.66], "In29": [8.81, 2.39, 10.38], "In30": [10.36, 6.87, 4.91], "In31": [8.78, 10.86, 1.25], "In32": [5.49, 8.22, 8.15], "In33": [0.15, 7.92, 2.4], "In35": [10.65, 10.52, 5.09], "In36": [3.58, 1.33, 3.17], "In37": [5.72, 9.22, -0.32], "In38": [2.26, 1.21, 6.19], "In39": [3.02, 4.31, 10.79], "In40": [8.29, 7.79, 10.25], "In41": [4.7, 3.18, 5.4], "O42": [6.86, 10.3, 4.68], "O43": [1.94, 8.52, 1.43], "O44": [0.8, 8.45, 9.42], "O45": [10.73, 10.06, 1.13], "O46": [9.75, 4.15, 0.1], "O48": [8.48, 2.95, 3.82], "O49": [9.33, 9.74, 9.4], "O50": [6.72, 9.77, 7.28], "O51": [4.11, 0.96, 5.22], "O52": [7.86, 3.97, 9.09], "O53": [4.9, 5.37, 0.63], "O54": [7.72, 6.53, 0.1], "O55": [0.29, 10.51, 7.69], "O58": [7.01, 0.45, 2.3], "O59": [4.84, 2.44, 1.99], "O60": [3.03, 0.26, 7.86], "O62": [7.28, 0.66, 10.83], "O63": [2.82, 2.99, 4.27], "O64": [4.86, 3.78, 9.55], "O65": [0.56, 5.85, 2.36], "O66": [6.71, 9.06, 9.78], "O67": [3.26, 6.03, 3.16], "O68": [1.98, 0.77, 1.88], "O69": [6.33, 7.7, 3.57], "O70": [8.53, 7.28, 8.27], "O73": [0.42, 4.9, 5.29], "O75": [11.09, 2.97, 2.95], "O76": [10.73, 1.95, 9.6], "O77": [1.13, 0.22, 4.75], "O78": [5.48, 7.61, 6.15], "O79": [4.95, 11.1, 0.1], "O81": [-0.15, 6.7, 7.43], "O82": [2.54, 5.09, 8.58], "O83": [5.59, 4.58, 4.09], "O84": [7.14, 3.29, 0.6], "O85": [9.74, 1.56, 1.01], "O86": [5.95, 12.32, 8.17], "O87": [5.68, 6.36, 9.01], "O88": [2.84, 2.3, 10.39], "O89": [9.59, 1.12, 5.69], "O90": [1.86, 3.68, 0.97], "O91": [9.62, 7.61, 3.09], "O92": [3.94, 8.89, 9.36], "O93": [0.73, 2.51, 6.96], "O94": [6.14, 4.23, 6.64], "O95": [0.86, 8.43, 4.73], "O96": [4.16, 10.55, 2.98], "O97": [2.47, 8.56, 6.87], "O98": [1.85, 6.08, 11.09], "O99": [6.6, 1.85, 5.56], "O100": [8.55, 1.31, 8.38], "O101": [3.61, 5.33, 6.02], "O102": [3.45, 2.89, 7.09], "O103": [-0.34, 5.12, 9.68], "O104": [8.35, 6.43, 5.48], "Se105": [2.49, 8.71, 5.23]}}]}